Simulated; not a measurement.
{"formula": "Sr6Te5", "space_group": "C2/m", "property": "orbital make-up of the electronic states", "method": {"name": "r²SCAN+rVV10, with Löwdin's projections of the states", "program": "our DFT code", "known_error": "In our tests on 61 crystals, our DFT code and VASP agreed within 0.05 eV on a centre and 1 point on a share nine times in ten, but another choice of orbitals often changes a share by 10 to 60% of itself, and typically moves a centre by 0.1 eV, or by 0.3 for an early metal's d and 0.7 for a metal's p."}, "notes": ["Our DFT code projects the states on free atoms' orbitals, made orthogonal by Löwdin's method, and our own script averages over energy, so counts and shares are approximate.", "A shell's centre is the mean energy of the middle 80% of its filled states, over all its element's atoms, and its marks are the means around their 10% and 90% points. Its count includes its share of the bonds, so a formally empty shell has one too.", "Energies are from the valence-band top, and states are counted down to −17 eV. A shell may have gaps between its marks, so its centre is a mean and needn't be a level. Weight in a distant band can pull a mark far out, and the centre too.", "The shares of the highest filled and the lowest empty state are means over any states that are degenerate with them. Those within 0.3 eV can differ, since a flatter band nearby can outweigh that state.", "The rest of the states lies in shells that aren't named, such as most elements' outer s, or in no orbital, as between the atoms. Most metals' empty p shells aren't projected on, so their neighbours' counts and shares take in part of that weight.", "The empty d shell of Sr is projected on for the shares, and not for the counts.", "The d shell of Sr is wide enough to take in part of the neighbours' states, so its weight in the filled states can be too high.", "These states are calculated without spin–orbit coupling, which would split Te 5p."], "caution": "The crystal's structure or ground state is in some doubt; see the notes after the results.", "structure": {"cell": {"a": 8.105, "b": 14.033, "c": 8.106, "beta": 109.52}, "sites": [["Sr", "4i", 0.2561, 0, 0.7475], ["Sr", "8j", 0.2448, 0.337, 0.7457], ["Te", "2a", 0, 0, 0], ["Te", "4g", 0, 0.3309, 0], ["Te", "4h", 0, 0.1663, 0.5]], "relaxed_in": "r²SCAN+rVV10", "starting_structure": "a calculated one from the Alexandria database"}, "values": {"filled_shells": {"Te 5s": {"electrons_per_atom": 1.8, "centre_eV": -11.59, "lower_mark_eV": -11.8, "upper_mark_eV": -11.5}, "Te 5p": {"electrons_per_atom": 5.4, "centre_eV": -3.18, "lower_mark_eV": -4.1, "upper_mark_eV": -2.5}}, "shares_within_0.3_eV_of_the_valence_band_top_percent": {"Sr 4d": 54, "Te 5p": 7, "Te 5s": 1, "the rest": 38}, "shares_within_0.3_eV_of_the_conduction_band_bottom_percent": {"Sr 4d": 94, "Te 5p": 2, "the rest": 5}, "shares_of_the_highest_filled_state_percent": {"Sr 4d": 56, "Te 5p": 7, "the rest": 36}, "shares_of_the_lowest_empty_state_percent": {"Sr 4d": 97, "the rest": 3}}, "ground_state": {"method": "r²SCAN+rVV10", "program": "our DFT code", "energy_above_hull_meV_per_atom": 55, "magnetic_order": "none"}, "notes_on_the_results": {"notes": ["The remaining notes are on the crystal's structure and ground state.", "In r²SCAN+rVV10, a gap as narrow as this crystal's is often half the real one, or less."]}, "run_times": {"this_property": ["Our DFT code, r²SCAN+rVV10 single point with density of states, 2 runs (11 atoms, 100 k-points, 648-point k-mesh for the density of states): 52 to 79 s each on 16 vCPUs (AMD EPYC).", "Of these, the runs added for the analysis of the shells (methods run: r²SCAN+rVV10) used 14 vCPU-minutes.", "Of these, the runs added for the analysis of the band edges (methods run: r²SCAN+rVV10) used 21 vCPU-minutes.", "A calculation may also rest on runs that weren't added for it."]}}